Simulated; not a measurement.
{"formula": "WCrMnAl", "space_group": "F-43m", "property": "plasma frequency and Fermi velocity", "method": {"name": "r²SCAN", "program": "The DFT code and BoltzTraP2 26.3.1", "known_error": "In our tests on 28 metals, its plasma frequencies missed the measured ones by 13% in the median and were mostly too high, most of all in the magnets Fe and FeSn, at 1.7 and 2.6 times the measured."}, "notes": ["BoltzTraP2 interpolated the bands from 145 irreducible k-points. The sums over the Fermi surface are at 300 K, without spin–orbit coupling. The plasma frequency is Drude's, unscreened. All electrons are taken to have one mean free path λ, which isn't calculated. Correlations that make electrons heavier are left out.", "These are the figures of the magnetic order that is given, and can change much with that order.", "The remaining notes are on the crystal's structure and ground state.", "r²SCAN puts the magnetic metals Cr, Fe and Co too low in energy beside many of their compounds, so one that has been made can seem unstable, most of all where that element is among its competing phases.", "r²SCAN can give a metal moments that are too large, or that the real one lacks, and can choose the wrong order."], "structure": {"cell": {"a": 5.938}, "sites": [["W", "4a", 0, 0, 0], ["Cr", "4c", 0.25, 0.25, 0.25], ["Mn", "4d", 0.75, 0.75, 0.75], ["Al", "4b", 0.5, 0.5, 0.5]], "relaxed_in": "r²SCAN", "starting_structure": "a calculated one from the Open Quantum Materials Database"}, "values": {"plasma_frequency_eV": 2.89, "rms_fermi_velocity_1e5_m_per_s": 2.37, "resistivity_times_mean_free_path_1e-16_ohm_m2": 15.1, "spin_polarisation_of_current_percent": -93}, "ground_state": {"method": "r²SCAN", "program": "dft", "energy_above_hull_meV_per_atom": 128, "magnetic_order": "ferrimagnetic"}, "notes_on_the_results": {"notes": ["The mean plasma frequency is 0.55 eV for the majority spin and 2.84 eV for the minority spin, which add in squares. In these sums the two spins have 0.01 and 0.74 states per eV and atom, with root-mean-square velocities of 4.14 and 2.34 × 10⁵ m/s. With one relaxation time, the current's spin polarisation is 93%, in favour of the minority spin."]}, "run_times": {"this_property": ["r²SCAN single point with band energies, 3 runs (4 atoms, 16×16×16 k-mesh, spin-polarised): from 30 s (bands at 145 k-points) to 42 s (bands at 320 k-points) on 4 vCPUs (Intel Xeon), summing to 1.7 min.", "BoltzTraP2, band interpolation and Boltzmann transport, 2 runs (4 atoms, 4 bands): 4 s (56 irreducible k-points) and 4 s (145 irreducible k-points) on 4 vCPUs (AMD EPYC).", "Together these used 7.4 vCPU-minutes."]}}